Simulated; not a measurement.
{"formula": "SrAl2Si2", "space_group": "Pnma", "property": "band gap", "method": {"name": "HSE06, without phonons or spin–orbit coupling", "program": "dft", "known_error": "In our tests HSE06 closed several narrow gaps, of up to 0.3 eV, and an optical one of 0.75 eV. A zero can also be false where the real crystal has a lower symmetry."}, "caution": "The crystal's structure or ground state is in some doubt; see the notes after the results.", "structure": {"cell": {"a": 10.018, "b": 4.133, "c": 10.744}, "sites": [["Sr", "4c", 0.2498, 0.25, 0.1801], ["Al", "4c", 0.404, 0.25, 0.453], ["Al", "4c", 0.4564, 0.25, 0.8877], ["Si", "4c", 0.0219, 0.25, 0.8376], ["Si", "4c", 0.1543, 0.25, 0.4636]], "relaxed_in": "r²SCAN", "starting_structure": "a guess, made by putting other elements into another crystal's structure, and relaxing or resizing it with learned potentials"}, "values": {"band_gap_eV": 0.0}, "ground_state": {"method": "r²SCAN", "program": "dft", "energy_above_hull_meV_per_atom": 31, "band_gap_eV": 0.0, "magnetic_order": "none"}, "notes_on_the_results": {"notes": ["The valence and conduction bands overlap, by at least 0.03 eV.", "The remaining notes are on the crystal's structure and ground state.", "The crystal lies 31 meV per atom above another structure of this formula, one from the Materials Project in space group P-3m1.", "The ground state's bands, in r²SCAN, touch or overlap only slightly, and that functional can close a real gap."]}, "run_times": {"this_property": ["HSE06 single point with band energies (20 atoms, 63 k-points, bands at 6 k-points): 25 s on 32 vCPUs (AMD EPYC)."]}}